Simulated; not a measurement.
{"formula": "TiIrCuZn", "space_group": "I-4m2", "property": "Bader charges", "method": {"name": "r²SCAN, with Bader's analysis of the density", "program": "our DFT code", "known_error": "In our tests on over 100 crystals, our DFT code's and VASP's mean charges of an element differed by 0.01 e in the median, and by about 0.3 e at most, in perchlorates, where our DFT code's match a calculation with all the electrons."}, "notes": ["A Bader charge is not an oxidation state: in a salt it's usually smaller, and in an alloy it also counts how the atoms share the space.", "Our own script averages the atoms' charges, and gives any maximum of the density on a bond between two like atoms of a non-metal or metalloid to those atoms.", "Electrons between the atoms, as in an electride, count as an atom's unless the density has a maximum there.", "The values leave out spin–orbit coupling."], "structure": {"cell": {"a": 3.878, "c": 7.268}, "sites": [["Ti", "2a", 0, 0, 0], ["Ir", "2c", 0, 0.5, 0.25], ["Cu", "2d", 0, 0.5, 0.75], ["Zn", "2b", 0, 0, 0.5]], "relaxed_in": "r²SCAN", "starting_structure": "a calculated one from the Alexandria database"}, "values": {"mean_charges_e": {"Ti": 1.48, "Ir": -1.47, "Cu": -0.18, "Zn": 0.17}, "mean_basin_volumes_Å3": {"Ti": 9.3, "Ir": 21.0, "Cu": 12.5, "Zn": 11.8}}, "ground_state": {"method": "r²SCAN", "program": "our DFT code", "energy_above_hull_meV_per_atom": 71, "magnetic_order": "none"}, "run_times": {"this_property": ["Our DFT code, r²SCAN single point with Bader charges (4 atoms, 3,888 k-points): 34 s on 4 vCPUs (Intel Xeon)."]}}